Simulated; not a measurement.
{"formula": "BaInAlF6", "space_group": "P3m1", "property": "orbital make-up of the electronic states", "method": {"name": "r²SCAN, with Löwdin's projections of the states", "program": "our DFT code", "known_error": "In our tests on 61 crystals, our DFT code and VASP agreed within 0.05 eV on a centre and 1 point on a share nine times in ten, but another choice of orbitals often changes a share by 10 to 60% of itself, and typically moves a centre by 0.1 eV, or by 0.3 for an early metal's d and 0.7 for a metal's p."}, "notes": ["Our DFT code projects the states on free atoms' orbitals, made orthogonal by Löwdin's method, and our own script averages over energy, so counts and shares are approximate.", "A shell's centre is the mean energy of the middle 80% of its filled states, over all its element's atoms, and its marks are the means around their 10% and 90% points. Its count includes its share of the bonds, so a formally empty shell has one too.", "What a shell has below the lowest energy that is counted, as in the 2s bands of N, O and F, is left out, so its count can be short.", "Energies are from the valence-band top, and states are counted down to −12 eV, or −17 for Ba 5p and In 5s. A shell may have gaps between its marks, so its centre is a mean and needn't be a level. Weight in a distant band can pull a mark far out, and the centre too.", "The shares of the highest filled and the lowest empty state are means over any states that are degenerate with them. Those within 0.3 eV can differ, since a flatter band nearby can outweigh that state.", "The rest of the states lies in shells that aren't named, such as most elements' outer s, or in no orbital, as between the atoms. Most metals' empty p shells aren't projected on, so their neighbours' counts and shares take in part of that weight.", "The empty d shell of Ba is projected on for the shares, and not for the counts.", "The d shell of Ba is wide enough to take in part of the neighbours' states, so its weight in the filled states can be too high.", "These states are calculated without spin–orbit coupling, which would split Ba 5p and In 5p.", "The remaining notes are on the crystal's structure and ground state.", "The gap of a halide in r²SCAN is typically 25 to 35% too narrow, by our tests."], "structure": {"cell": {"a": 5.639, "c": 4.739}, "sites": [["Ba", "1a", 0, 0, 0], ["In", "1b", "1/3", "2/3", 0.4555], ["Al", "1c", "2/3", "1/3", 0.6624], ["F", "3d", 0.514, 0.486, 0.8815], ["F", "3d", 0.8236, 0.1764, 0.4579]], "relaxed_in": "r²SCAN", "starting_structure": "a calculated one from the Alexandria database"}, "values": {"filled_shells": {"Ba 5p": {"electrons_per_atom": 5.9, "centre_eV": -11.85, "lower_mark_eV": -11.9, "upper_mark_eV": -11.1}, "In 5s": {"electrons_per_atom": 1.8, "centre_eV": -1.23, "lower_mark_eV": -6.0, "upper_mark_eV": -0.1}, "In 5p": {"electrons_per_atom": 0.5, "centre_eV": -4.8, "lower_mark_eV": -7.7, "upper_mark_eV": -1.5}, "Al 3p": {"electrons_per_atom": 0.5, "centre_eV": -5.9, "lower_mark_eV": -7.0, "upper_mark_eV": -4.3}, "F 2p": {"electrons_per_atom": 5.7, "centre_eV": -4.58, "lower_mark_eV": -6.3, "upper_mark_eV": -3.4}}, "shares_within_0.3_eV_of_the_valence_band_top_percent": {"In 5s": 65, "F 2p": 25, "Ba 5d": 4, "In 5p": 3, "Al 3p": 1, "the rest": 2}, "shares_within_0.3_eV_of_the_conduction_band_bottom_percent": {"In 5p": 63, "Ba 5d": 13, "F 2p": 6, "Al 3p": 1, "In 5s": 1, "the rest": 17}, "shares_of_the_highest_filled_state_percent": {"In 5s": 67, "F 2p": 25, "Ba 5d": 5, "In 5p": 3, "the rest": 1}, "shares_of_the_lowest_empty_state_percent": {"In 5p": 59, "Ba 5d": 13, "F 2p": 6, "Al 3p": 1, "In 5s": 1, "the rest": 20}}, "ground_state": {"method": "r²SCAN", "program": "our DFT code", "energy_above_hull_meV_per_atom": 50, "magnetic_order": "none"}, "notes_on_the_results": {"notes": ["The highest energy at which Ba 5p holds most of the states is −11.69 eV, and the next band begins 4.30 eV above that."]}, "run_times": {"this_property": ["Our DFT code, r²SCAN single point with density of states, 2 runs (9 atoms, 150 k-points, 12×12×12 k-mesh for the density of states): 11 to 15 s each on 16 vCPUs (AMD EPYC).", "Of these, the runs added for the analysis of the shells (methods run: r²SCAN) used 2.9 vCPU-minutes.", "Of these, the runs added for the analysis of the band edges (methods run: r²SCAN) used 4.0 vCPU-minutes.", "A calculation may also rest on runs that weren't added for it."]}}